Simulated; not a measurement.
{"formula": "TiNiAl2", "space_group": "P4/mmm", "property": "Bader charges", "method": {"name": "r²SCAN, with Bader's analysis of the density", "program": "our DFT code", "known_error": "In our tests on over 100 crystals, our DFT code's and VASP's mean charges of an element differed by 0.01 e in the median, and by about 0.3 e at most, in perchlorates, where our DFT code's match a calculation with all the electrons."}, "notes": ["A Bader charge is not an oxidation state: in a salt it's usually smaller, and in an alloy it also counts how the atoms share the space.", "Our own script averages the atoms' charges, and gives any maximum of the density on a bond between two like atoms of a non-metal or metalloid to those atoms.", "Electrons between the atoms, as in an electride, count as an atom's unless the density has a maximum there."], "caution": "The crystal's structure or ground state is in some doubt; see the notes after the results.", "structure": {"cell": {"a": 3.845, "c": 3.789}, "sites": [["Ti", "1a", 0, 0, 0], ["Ni", "1c", 0.5, 0.5, 0], ["Al", "2e", 0, 0.5, 0.5]], "relaxed_in": "r²SCAN", "starting_structure": "a calculated one from the Alexandria database"}, "values": {"mean_charges_e": {"Ti": 1.07, "Ni": -1.49, "Al": 0.21}, "mean_basin_volumes_Å3": {"Ti": 10.9, "Ni": 18.3, "Al": 13.4}}, "ground_state": {"method": "r²SCAN", "program": "our DFT code", "energy_above_hull_meV_per_atom": 97, "magnetic_order": "antiferromagnetic"}, "notes_on_the_results": {"notes": ["The remaining notes are on the crystal's structure and ground state.", "Another structure of this formula, one from Alexandria in space group P4/mmm too but with its atoms arranged differently, lies 83 meV per atom below the crystal.", "Only some starts reach its moments, and DFT often gives such a metal moments that the real one lacks, so this one's may not be real."]}, "run_times": {"this_property": ["Our DFT code, r²SCAN single point with Bader charges (8 atoms, 1,960 k-points, spin-polarised): 34 s on 16 vCPUs (Intel Xeon)."]}}